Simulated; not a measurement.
{"reaction": "[MoCl₅(H₂O)] + Cl⁻ ⇌ [MoCl₆]⁻ + H₂O", "what": "Binding of Cl⁻, to give Mo(V) with 6 × chloride, at a net charge of −1", "ligand": {"name": "chloride", "as_a_neutral_molecule": "HCl", "SMILES_without_its_movable_protons,_and_with_its_donors_numbered": "[Cl-:1]"}, "about": "An equilibrium in water at 25 °C and infinite dilution, of the sort that decides what wet etches, cleans and polishes dissolve and keep in solution. A complex here has one central atom, and is given in its lowest form found, with whatever number of bound waters that has. Ions and ligands are crossed to fill series, so many of these species would really precipitate, polymerise or react further, or form too slowly to be seen, and none of that is considered.", "series": ["Binding of Cl⁻, to give M(V) with 6 × chloride, at a net charge of −1", "Binding of L, with a charge of −1, to give Mo(V) with 6 × L, at a net charge of −1", "Binding of Cl⁻, to give Mo(V) with n × chloride, at a net charge of +5 − n"], "method": {"solvent": "There are two models of the water, both inside a continuum. The fuller one gives each solute 12 explicit outer waters, beyond any that are bound to its centre. The other has no outer waters. The continuum has no hydrogen bonds, and hydrates small or highly charged ions too weakly, so without outer waters a reaction that neutralises charge is often too favourable by many powers of ten.", "structures": "The learned potential OrbMol-v2, with a cheap continuum and corrections from DFT, searched the number of bound waters, the donors, the protons' places, the shape and the conformation. The lowest forms were then relaxed in B3LYP-D4 by PySCF, in C-PCM water with SMD's radii, with def2-SVP on H to F, def2-TZVP on heavier atoms (less the main groups' f functions), and diffuse functions on N, chalcogens and halogens. They were ranked by their free energy in ωB97M-V, the main method, less 8 kJ/mol for each bound water, which is our estimate of its gain from outer waters. The lowest was given outer waters, as were any close second and any likely form with one or two more bound waters, which may last only among outer ones. The lowest of those was then taken, by that method and the potential's vibrations, or by DFT's own where those were in doubt. It's used in every method. The model with no outer waters uses the form from which that cluster was begun, which needn't be its own lowest. Except under its clusters, a species is described below as it is with no outer waters.", "outer_waters": "The learned potential searched about 250 arrangements of the outer waters on that form, and B3LYP-D4 relaxed the whole of the likeliest cluster in which the solute keeps its protons and ligands. Its vibrations are from one-sided differences of DFT's forces, less the potential's estimate of their anharmonic error. A solute X has the chemical potential of X(H₂O)₁₂, less that of (H₂O)₁₂ at a twelfth of the liquid's concentration. One minimum so stands for the liquid's many arrangements. Bound waters may come off as it relaxes, which leaves more than 12 outer ones, and those further ones are subtracted at water's own chemical potential. The solute's conformation isn't searched again among the waters, so it may keep an inner hydrogen bond that they would really open. A free ligand, or an ion with only water's ligands, usually has the mean of two or three independent searches. Any CCSD(T) value with outer waters is ωB97M-V's, plus what CCSD(T) changes in the reaction without them, in which each proton is for this counted as H₃O⁺ less H₂O. There is none if a species has another form among the waters.", "free_energies": "All methods share the terms for nuclear motion: a rigid rotor with B3LYP-D4's unscaled harmonic vibrations, from differences of its forces, with Grimme's free-rotor entropy for modes under about 100 cm⁻¹. Small imaginary wavenumbers, which waters' nearly free turns often give, count as real. The terms include the spin's multiplicity and the symmetry number, which for a complex and its clusters is that of its donors on the nearest ideal polyhedron, halved if it's chiral and its ligand isn't. A linear complex has the whole molecule's, if that is larger. Other forms, conformers and orbital degeneracy aren't counted. Solutes are at 1 mol/L, and water is the pure liquid.", "stand_ins": "So it searched again, with a closed-shell element standing in for the centre, for the outer waters of [MoCl₅(H₂O)], and for the forms and outer waters of [MoCl₆]⁻. DFT relaxed both results with the real element, and the second was taken if it was clearly lower or a new form.", "energies": "Final energies are single points by PySCF, in the def2-TZVPD basis with density fitting, in SMD's continuum of water at 25 °C, with SMD18's radii for Br and I and at least 2 Å for each metal. Elements past Kr have def2's scalar-relativistic core potentials, and there is no other relativity, no spin–orbit coupling and no counterpoise correction. The second continuum is C-PCM, with 1.2 times the van der Waals radii (1.32 Å for H, and at least 2.4 Å for metals) and no surface tensions. The values in a vacuum are on the same structures. There most ions with two or more negative charges don't bind their last electrons, which only the basis holds in. Open shells are unrestricted. Several fillings of the centre's open shell were tried where its levels lie close.", "water": "With outer waters, a water molecule's chemical potential is the step from (H₂O)₁₂ to (H₂O)₁₃, by the means of about 16 searches of each. Without them, it's that of one molecule in the continuum, at 55.34 mol/L.", "properties": "Charges, spins and Wiberg's bond orders are of ωB97M-V's orbitals in SMD, in intrinsic atomic orbitals that are built on the free atoms' Hartree–Fock orbitals. The frontier levels are that calculation's too, where the lowest empty one is often a diffuse state, and the dipole is about the centre of mass.", "tests": "Of 464 species that were searched again with twice the starts, 13 came out over 14 kJ/mol lower with outer waters, which is 2.5 powers of ten in a constant, and 13 as much higher. The largest fall was 25 kJ/mol. Of 925 searches of outer waters on ions that had several, 1 ended over 25 kJ/mol above their middle one, or the lower of two. Such a stray is left out, but wouldn't be noticed in a complex with a ligand, which nearly always has only one. In 189 reactions with no outer waters, ωB97M-V/def2-QZVPPD was 2.9 kJ/mol from the main method on average (4.2% of their free energies' mean size). In 189 reactions with no outer waters, ωB97M-V by Psi4 was 0.9 kJ/mol from the main method on average (1.3% of their free energies' mean size).", "runs": "The runs below include those on rival forms, whose warnings needn't apply to the forms that are used."}, "doubts": ["Some of these results are doubtful; see the notes after them."], "results": [{"model": "with 12 outer waters", "equation": "[MoCl₅(H₂O)] + Cl⁻ ⇌ [MoCl₆]⁻ + H₂O", "known_error": "Against 553 binding constants that were measured, or follow from measured constants, ωB97M-V's values with 12 outer waters were 2.5 powers of ten off on average (50% of their mean size), with a mean error of +1.8. The other methods' average misses were: PBE0-D3(BJ) 3.3, r²SCAN-D4 2.9, CCSD(T) 2.5 (on 131). Between like-charged cases that differ only in the ion or the ligand, the 2741 changes were off by 67% of their measured mean size, and 92% of the 1754 of a power of ten or more had the right sign. Within one oxidation state, the 2708 changes were off by 67% of their measured mean size, and 92% of the 1736 of a power of ten or more had the right sign. The check of ωB97M-V, whose marks were 2 powers of ten, 50% and 85%, was missed. For the 270 with a ligand that we class, like this one, as binding by one donor, the mean error was +0.3, with a standard deviation of 1.9. For the 16 with this case's charges, the mean error was −0.1, with a standard deviation of 2.0. For the 39 with this ligand, the mean error was −1.0, with a standard deviation of 2.0. Too few have this ion to give an error for those.", "scatter": "Independent searches of one solute's outer waters scatter by about 6 kJ/mol, which here is a standard deviation of about 1.5 in the value.", "log₁₀ K of binding": {"ωB97M-V": -3.7, "PBE0-D3(BJ)": -5.6, "r²SCAN-D4": -6.2}, "agreement": "The 3 methods agree in sign, and span 2.5, or 68% of ωB97M-V's value. They share the structures and the model of the water, whose errors aren't in that spread."}, {"model": "with no outer waters", "equation": "[MoCl₅(H₂O)] + Cl⁻ ⇌ [MoCl₆]⁻ + H₂O", "known_error": "Against 553 binding constants that were measured, or follow from measured constants, ωB97M-V's values with no outer waters were 9.3 powers of ten off on average (185% of their mean size), with a mean error of +9.3. The other methods' average misses were: PBE0-D3(BJ) 10.0, r²SCAN-D4 10.1, LC-ωPBE-D3(BJ) 10.4, CCSD(T) 9.1 (on 188). Between like-charged cases that differ only in the ion or the ligand, the 2741 changes were off by 121% of their measured mean size, and 93% of the 1754 of a power of ten or more had the right sign. Within one oxidation state, the 2708 changes were off by 120% of their measured mean size, and 93% of the 1736 of a power of ten or more had the right sign. The check of ωB97M-V, whose marks were 2 powers of ten, 50% and 85%, was missed. For the 270 with a ligand that we class, like this one, as binding by one donor, the mean error was +6.9, with a standard deviation of 5.1. For the 16 with this case's charges, the mean error was +8.7, with a standard deviation of 4.2. For the 39 with this ligand, the mean error was +8.3, with a standard deviation of 4.2. Too few have this ion to give an error for those.", "log₁₀ K of binding": {"ωB97M-V": 10.4, "PBE0-D3(BJ)": 11.7, "r²SCAN-D4": 11.6, "LC-ωPBE-D3(BJ)": 10.8}, "agreement": "The 4 methods agree in sign, and span 1.3, or 12% of ωB97M-V's value. They share the structures and the model of the water, whose errors aren't in that spread.", "in_another_continuum": {"ωB97M-V in C-PCM": 7.7}}], "free_energy's_parts_kJ_per_mol": {"ωB97M-V energy in a vacuum": -185.8, "ωB97M-V SMD solvation": 127.8, "B3LYP-D4 nuclear motion, with spin and symmetry": -1.6, "total with no outer waters": -59.6, "ωB97M-V change to the model with outer waters": 80.7, "total with 12 outer waters": 21.1}, "species": [{"species": "[MoCl₅(H₂O)]", "spin": "doublet", "spins_tried": ["doublet"], "ωB97M-V_⟨S²⟩": 0.758, "coordination_number": 6, "shape": "octahedral", "opposite_each_other": ["Cl and Cl", "Cl and Cl", "Cl and H₂O"], "bonds_to_the_centre": [{"donor": "Cl", "B3LYP-D4_lengths_Å": [2.277, 2.298, 2.303, 2.345, 2.348], "ωB97M-V_bond_orders": [0.99, 0.94, 0.92, 0.79, 0.78]}, {"donor": "H₂O", "B3LYP-D4_lengths_Å": [2.193], "ωB97M-V_bond_orders": [0.3]}], "ωB97M-V_charges_e": {"Mo": 1.29, "Cl, on average": -0.3, "H₂O": 0.22}, "ωB97M-V_spin_on_the_centre": 0.9, "most_positive_proton": {"on": "O", "ωB97M-V_charge_e": 0.454, "B3LYP-D4_bond_length_Å": 0.974}, "ωB97M-V_levels_eV": {"highest filled": -10.129, "lowest empty": -3.371}, "ωB97M-V_dipole_D": 7.0, "ωB97M-V_SMD_solvation_energy_kJ_per_mol": -51.1, "B3LYP-D4_zero_point_energy_kJ_per_mol": 81.9, "symmetry_number": 4, "searched": {"relaxations by the learned potential": 176, "constitutions ranked by DFT": 4, "forms that DFT began to relax": 5}, "its_clusters_with_outer_waters": [{"hydrogen_bonds_given_to_the_outer_waters": 2, "hydrogen_bonds_taken_from_them": 1, "ωB97M-V_charge_on_them_e": 0.28, "B3LYP-D4_bonds_to_the_centre_Å": {"Cl": [2.328, 2.332, 2.335, 2.341, 2.368], "H₂O": [2.009]}, "ωB97M-V_chemical_potential_less_that_with_no_outer_waters_kJ_per_mol": -15.9}]}, {"species": "Cl⁻", "spin": "singlet", "ωB97M-V_most_negative_donor's_charge_e": -1.0, "ωB97M-V_levels_eV": {"highest filled": -8.9, "lowest empty": 2.17}, "ωB97M-V_dipole_D": 0.0, "ωB97M-V_SMD_solvation_energy_kJ_per_mol": -269.7, "B3LYP-D4_zero_point_energy_kJ_per_mol": 0.0, "symmetry_number": 1, "its_clusters_with_outer_waters": [{"hydrogen_bonds_given_to_the_outer_waters": 0, "hydrogen_bonds_taken_from_them": 4, "ωB97M-V_charge_on_them_e": -0.25, "ωB97M-V_chemical_potential_less_that_with_no_outer_waters_kJ_per_mol": -32.2}, {"hydrogen_bonds_given_to_the_outer_waters": 0, "hydrogen_bonds_taken_from_them": 4, "ωB97M-V_charge_on_them_e": -0.27, "ωB97M-V_chemical_potential_less_that_with_no_outer_waters_kJ_per_mol": -30.5}, {"hydrogen_bonds_given_to_the_outer_waters": 0, "hydrogen_bonds_taken_from_them": 4, "ωB97M-V_charge_on_them_e": -0.26, "ωB97M-V_chemical_potential_less_that_with_no_outer_waters_kJ_per_mol": -31.9}]}, {"species": "[MoCl₆]⁻", "spin": "doublet", "spins_tried": ["doublet"], "ωB97M-V_⟨S²⟩": 0.757, "coordination_number": 6, "shape": "octahedral", "bonds_to_the_centre": [{"donor": "Cl", "B3LYP-D4_lengths_Å": [2.345, 2.345, 2.349, 2.349, 2.365, 2.366], "ωB97M-V_bond_orders": [0.81, 0.81, 0.8, 0.8, 0.75, 0.75]}], "ωB97M-V_charges_e": {"Mo": 1.25, "Cl, on average": -0.38}, "ωB97M-V_spin_on_the_centre": 0.91, "ωB97M-V_levels_eV": {"highest filled": -9.692, "lowest empty": -3.016}, "ωB97M-V_dipole_D": 0.0, "ωB97M-V_SMD_solvation_energy_kJ_per_mol": -162.2, "B3LYP-D4_zero_point_energy_kJ_per_mol": 18.0, "B3LYP-D4_symmetric_stretch_of_the_bonds_to_the_centre_cm⁻¹": 354, "symmetry_number": 24, "searched": {"relaxations by the learned potential": 352, "constitutions ranked by DFT": 4, "forms that DFT began to relax": 4}, "B3LYP-D4_harmonic_wavenumbers_cm⁻¹": "74 90 97 146 156 169 171 172 181 195 270 310 314 316 354", "B3LYP-D4_atoms_Å": "Mo 0.000 0.000 0.000; Cl 1.001 -2.035 -0.611; Cl -1.228 -1.112 1.688; Cl 1.228 1.112 -1.688; Cl 1.745 0.377 1.520; Cl -1.745 -0.378 -1.520; Cl -1.002 2.035 0.611", "its_clusters_with_outer_waters": [{"hydrogen_bonds_given_to_the_outer_waters": 0, "hydrogen_bonds_taken_from_them": 3, "ωB97M-V_charge_on_them_e": -0.1, "B3LYP-D4_bonds_to_the_centre_Å": {"Cl": [2.298, 2.319, 2.336, 2.352, 2.389, 2.429]}, "ωB97M-V_chemical_potential_less_that_with_no_outer_waters_kJ_per_mol": 24.2}], "the_first_cluster's_B3LYP-D4_atoms_Å": "Mo 0.000 0.000 0.000; Cl -0.220 -2.199 -0.758; Cl -2.143 -0.140 1.048; Cl 2.094 0.170 -1.057; Cl 0.984 -0.670 1.966; Cl -1.046 0.849 -1.888; Cl 0.219 2.295 0.765; O -0.084 2.162 4.106; H 0.836 1.968 4.405; H -0.017 2.268 3.141; O 3.412 -4.141 6.530; H 3.015 -3.806 5.683; H 4.084 -4.783 6.259; O 4.347 -1.536 6.901; H 4.106 -2.491 6.869; H 4.468 -1.296 5.960; O 2.446 1.484 5.012; H 2.925 2.214 5.434; H 2.197 0.867 5.763; O 1.862 -0.256 6.949; H 1.228 -0.882 6.526; H 2.715 -0.748 7.007; O -3.842 0.357 5.888; H -3.020 0.200 5.366; H -3.581 0.197 6.807; O 2.330 -2.963 4.325; H 2.920 -2.179 4.235; H 1.496 -2.602 4.701; O 0.084 -1.897 5.579; H -0.544 -1.282 5.117; H -0.470 -2.511 6.085; O 3.195 2.146 2.271; H 2.387 2.227 1.734; H 2.877 1.890 3.158; O -1.550 -0.091 4.382; H -1.790 -0.314 3.467; H -1.015 0.745 4.303; O 4.054 -0.767 4.199; H 4.394 -0.608 3.287; H 3.549 0.044 4.413; O 4.762 -0.020 1.628; H 4.306 -0.573 0.977; H 4.181 0.773 1.743"}], "notes_on_the_results": {"doubts": ["[MoCl₅(H₂O)]: Other clusters with outer waters were dropped as DFT relaxed them (in 3 attempts, a hydroxide or hydronium ion split off), so any that lasted may be untypical."]}, "run_times": ["a search by a learned potential (OrbMol-v2, with a cheap continuum), with single points and forces by B3LYP-D4 in C-PCM water in PySCF, 2 runs (10 to 12 atoms): 123 to 256 s each on 8 vCPUs (AMD EPYC).", "relaxation of the likeliest forms by B3LYP-D4 in C-PCM water, in PySCF, 4 runs (7 to 12 atoms): 118 to 1,248 s each on 8 vCPUs (AMD EPYC).", "a search by a learned potential (OrbMol-v2, with a cheap continuum), with single points by B3LYP-D4 in C-PCM water in PySCF (3 atoms): 18 s on 8 vCPUs (AMD EPYC).", "relaxation of the likeliest forms by B3LYP-D4 in C-PCM water, in PySCF (3 atoms): 17 s on 4 vCPUs (AMD EPYC).", "vibrations by B3LYP-D4 in C-PCM water, in PySCF (3 atoms): 5 s on 4 vCPUs (AMD EPYC).", "def2-TZVPD single points in PySCF, in four functionals in SMD water, and in ωB97M-V also in C-PCM and a vacuum, 5 runs (1 to 9 atoms): 9 to 318 s each on 4 vCPUs (AMD EPYC).", "vibrations by B3LYP-D4 in C-PCM water, in PySCF, 3 runs (7 to 9 atoms): 141 to 650 s each on 16 vCPUs (AMD EPYC).", "a search of outer waters by a learned potential (OrbMol-v2, with a cheap continuum), 5 runs (37 to 45 atoms): 419 to 708 s each on 32 vCPUs (AMD EPYC).", "relaxation with outer waters by B3LYP-D4 in C-PCM water, in PySCF, 7 runs (37 to 45 atoms): 310 to 8,823 s each on 16 vCPUs (AMD EPYC, Intel Xeon).", "a search of outer waters by a learned potential (OrbMol-v2, with a cheap continuum), with a closed-shell stand-in for the centre, 2 runs (43 to 45 atoms): 800 to 1,137 s each on 32 vCPUs (AMD EPYC).", "vibrations with outer waters by B3LYP-D4 in C-PCM water, in PySCF, 9 runs (37 to 45 atoms): 642 to 2,121 s each on 32 vCPUs (AMD EPYC, Intel Xeon).", "def2-TZVPD single points in PySCF, in three functionals in SMD water, 2 runs (43 to 45 atoms): 1,338 to 2,206 s each on 16 vCPUs (AMD EPYC, Intel Xeon).", "single point by B3LYP-D4 in C-PCM water, in PySCF (1 atoms): 11 s on 4 vCPUs (AMD EPYC).", "def2-TZVPD single points in PySCF, in three functionals in SMD water, 3 runs (37 atoms): 535 to 639 s each on 8 vCPUs (AMD EPYC, Intel Xeon).", "a search by a learned potential (OrbMol-v2, with a cheap continuum and a closed-shell stand-in for the centre), with single points and forces by B3LYP-D4 in C-PCM water in PySCF (10 atoms): 119 s on 8 vCPUs (AMD EPYC)."]}